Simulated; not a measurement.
{"formula": "Ba2VO4", "space_group": "Pnma", "property": "relaxed structure and formation energy", "method": {"name": "r²SCAN+U (U = 1 eV on V)", "program": "dft", "known_error": "On oxides and halides with a U in our tests, it missed measured formation enthalpies by 0.03 eV per atom and volumes by 1% on average. Its competing phases and elements may have used one too. Put on one zero, their energies agreed within 0.13 meV per atom in nine of ten, but about one magnetic run in fifty ended in another state."}, "notes": ["A learned potential took the relaxation's first steps, and DFT finished it. No distortion of lower symmetry was looked for, except any that an order of spins or orbitals brings, so the crystal may be unstable against one.", "The hull is built from a list of measured and predicted phases of these elements, in the same method. Most of those were relaxed by a learned potential and then loosely by DFT, which in a few left the potential's cell as it was.", "The energies of the metals with a U, and of O₂, F₂ and Cl₂, each have a shift that is fitted to measured formation enthalpies.", "A label such as Ba1 counts that element's sites, in the structure's order.", "The formation energy is relative to bcc Ba, V's fitted energy and O₂'s fitted energy.", "In our tests on six oxides and oxyhalides of Ti or V with one d electron, the gap in r²SCAN with a U was 0.1 to 0.7 eV too narrow in three, but about 0.8 too wide in the three whose measured gaps are only 0.1 to 0.2 eV.", "r²SCAN+U can choose the wrong magnetic order, or give one to a crystal that really has none.", "A U can give moments to a compound with one d electron that really has none, as it does the metal SrVO₃, and VO₂, whose ions really pair."], "caution": "Some of these results are doubtful; see the notes after them.", "values": {"formation_energy_eV_per_atom": -2.952, "energy_above_hull_meV_per_atom": 6, "band_gap_eV": 0.98, "gap_is_direct": false, "least_direct_gap_eV": 1.02, "density_g_per_cm3": 5.39, "volume_Å3_per_atom": 17.16, "magnetic_order": "ferromagnetic", "kind_of_order_is_decided_in_this_method": false, "net_moment_μB_per_formula_unit": 1.0, "dimensions_of_bonding": 3, "is_polar": false, "nearest_neighbours_Å": {"V–O": 1.78, "Ba–O": 2.58}, "neighbours": {"Ba1": "9 O at 2.71 to 3.19 Å", "Ba2": "10 O at 2.58 to 3.48 Å and 1 V at 3.34 Å [1 more O at 3.75 Å]", "V": "4 O (3 at 1.78 and 1 at 1.82 Å) [VO₄ tetrahedron, angles 102 to 120°]", "O1": "1 V at 1.82 Å and 5 Ba at 2.74 to 3.00 Å", "O2": "1 V at 1.78 Å and 4 Ba (1 at 2.58, 1 at 2.98 and 2 at 3.19 Å)", "O3": "1 V at 1.78 Å and 5 Ba (3 at 2.71 to 2.77 and 2 at 3.21 to 3.48 Å)"}, "shortest_distances_of_other_pairs_Å": {"Ba–V": 3.32, "Ba–Ba": 3.89}, "lowest_mixture_of_other_formulas": [{"formula": "Ba3VO5", "space_group": "P4/ncc", "share_of_atoms": 0.571, "formation_energy_eV_per_atom": -2.941, "structure_is_by_analogy": true}, {"formula": "Ba3V2O8", "space_group": "R-3m", "share_of_atoms": 0.413, "formation_energy_eV_per_atom": -3.077, "structure_is_from": "the Materials Project"}, {"formula": "V", "share_of_atoms": 0.016}], "energy_above_that_mixture_meV_per_atom": -2}, "structure": {"cell": {"a": 7.691, "b": 5.982, "c": 10.444}, "sites": [["Ba", "4c", 0.0007, 0.25, 0.1958], ["Ba", "4c", 0.152, 0.25, 0.5735], ["V", "4c", 0.2175, 0.25, 0.9209], ["O", "4c", 0.3225, 0.25, 0.0767], ["O", "4c", 0.4867, 0.25, 0.589], ["O", "8d", 0.2033, 0.0031, 0.3539]], "relaxed_in": "r²SCAN+U (U = 1 eV on V)", "before_relaxation": {"source": "a guess, made by putting other elements into another crystal's structure, and relaxing or resizing it with learned potentials", "space_group": "Pnma", "cell": {"a": 7.667, "b": 5.957, "c": 10.566}, "sites": [["Ba", "4c", 0.0032, 0.25, 0.1975], ["Ba", "4c", 0.148, 0.25, 0.5736], ["V", "4c", 0.2138, 0.25, 0.9225], ["O", "4c", 0.3222, 0.25, 0.0767], ["O", "4c", 0.4827, 0.25, 0.5916], ["O", "8d", 0.2056, 0.0038, 0.3548]]}}, "notes_on_the_results": {"notes": ["Another state ties with parallel spins, which are shown by convention.", "The lowest orders that were compared lie within 1 meV per magnetic atom of each other, so in this method the crystal would order only below about 10 K, if at all, unless other pairs of spins couple more strongly.", "Through its 9 O, Ba1 shares faces with 8 Ba, edges with 2 Ba and 3 V, and corners with 5 Ba and 3 V. Through its 10 O, Ba2 shares faces with 8 Ba and 1 V, edges with 2 Ba and 3 V, and corners with 9 Ba and 1 V. Through its 4 O, V shares a face with 1 Ba, edges with 6 Ba, and corners with 4 Ba.", "The crystal lies 6 meV per atom above another structure of this formula, one from the Materials Project in space group P2_1/c. That structure has a formation energy of −2.958 eV per atom and 17.3 Å³ per atom, and is listed with 28 atoms in its primitive cell. On its own mesh of k-points, that structure's gap is 1.1 eV in r²SCAN+U (a full calculation may find another magnetic order, and a gap that differs by about 1 eV). The Materials Project or the COD lists a sample in that space group.", "The relaxed crystal is itself among the listed phases, one built by analogy with a form of Ba₂CrO₄.", "The lowest calculated mixture of competing phases rests on the fitted energy of V, with which that metal's compounds are usually off by 0.1 eV for each of its atoms, and seldom by over 0.3. Alloys and other metal-rich compounds of V are left out in r²SCAN+U, and one of them might lower the mixture.", "The magnetic order is undecided, since the lowest states are too close to rank with confidence.", "The gap depends on the order: in r²SCAN+U and on the same k-points, another state, with opposed spins and no net moment, has a gap that is 0.12 eV wider.", "Occupations of the d shells' natural orbitals, out of 1 for each spin, with U = 1 eV on V: V, majority 0.96, 0.34, 0.30, 0.28, 0.26 and minority 0.30, 0.28, 0.27, 0.22, 0.17.", "The electrons with a U may settle in several states, and this is the lowest that a search found in this cell.", "The band gap is indirect, from a point near k = (0.49, 0.33, 0) to a point near k = (0, 0.2, 0). Both edges of the gap belong to the majority spin. The least direct gap within one spin lies at a point near k = (0, 0.06, 0.25). Here k is in the reciprocal axes of the conventional cell."]}, "run_times": {"relaxation_and_ground_state": ["The learned potential PET-OMat, first guess at the structure, which DFT may not use (28 atoms): 10 s on 4 vCPUs (AMD EPYC).", "r²SCAN+U single point, 5 runs (28 atoms): from 17 s (54 k-points, light settings) to 36 s (24 k-points, spin-polarised) on 4 vCPUs (AMD EPYC), summing to 2.1 min.", "r²SCAN+U single point, 16 runs (spin-polarised): from 16 s (28 atoms, 54 k-points, light settings) to 70 s (56 atoms, 40 k-points) on 16 vCPUs (AMD EPYC), summing to 8.2 min.", "r²SCAN+U search for the lowest filling of the orbitals, 2 runs (28 atoms, 8 k-points, spin-polarised, light settings): 28 s to 7.6 min each on 4 vCPUs (AMD EPYC).", "r²SCAN+U relaxation (28 atoms, 54 k-points, spin-polarised, 7 steps): 41 s on 16 vCPUs (AMD EPYC).", "r²SCAN+U single point with band energies, 2 runs (28 atoms, 80 k-points, spin-polarised): 34 s (bands at 24 k-points) and 51 s (bands at 75 k-points) on 16 vCPUs (AMD EPYC).", "Together these used 3.4 vCPU-hours."]}}